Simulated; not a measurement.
{"formula": "Cs3K2IrO6", "space_group": "C2/m", "property": "orbital make-up of the electronic states", "method": {"name": "r²SCAN, with Löwdin's projections of the states", "program": "our DFT code", "known_error": "In our tests on 61 crystals, our DFT code and VASP agreed within 0.05 eV on a centre and 1 point on a share nine times in ten, but another choice of orbitals often changes a share by 10 to 60% of itself, and typically moves a centre by 0.1 eV, or by 0.3 for an early metal's d and 0.7 for a metal's p."}, "notes": ["Our DFT code projects the states on free atoms' orbitals, made orthogonal by Löwdin's method, and our own script averages over energy, so counts and shares are approximate.", "A shell's centre is the mean energy of the middle 80% of its filled states, over all its element's atoms, and its marks are the means around their 10% and 90% points. Its count includes its share of the bonds, so a formally empty shell has one too.", "What a shell has below the lowest energy that is counted, as in the 2s bands of N, O and F, is left out, so its count can be short.", "Energies are from the Fermi level, and states are counted down to −12 eV, or −17 for Cs 5p and K 3p. A shell may have gaps between its marks, so its centre is a mean and needn't be a level. Weight in a distant band can pull a mark far out, and the centre too.", "Densities of states are of both spins, and are converged to about 5%, except beside narrow peaks and in dips. Those at the Fermi level are averaged over about 0.1 eV, so beside a steep edge they take in its tail.", "The empty d shells of Cs and K aren't projected on, though those of Ca, Sr and Ba are. So the other atoms' figures take in part of that weight, and can read up to about a fifth higher than they would beside one of those three.", "The rest of the states lies in shells that aren't named, such as most elements' outer s, or in no orbital, as between the atoms. Most metals' empty p shells aren't projected on, so their neighbours' counts and shares take in part of that weight.", "These states are calculated without spin–orbit coupling, which would split Cs 5p and Ir 5d.", "The remaining notes are on the crystal's structure and ground state.", "Without a U, r²SCAN can turn an insulating oxide or halide with moments into a metal.", "The magnetic orders were compared without spin–orbit coupling, which is strong on Ir, and can change which is lowest.", "r²SCAN can give a metal moments that are too large, or that the real one lacks, and can choose the wrong order."], "caution": "The crystal's structure or ground state is in some doubt; see the notes after the results.", "structure": {"cell": {"a": 6.543, "b": 11.291, "c": 6.698, "beta": 109.01}, "sites": [["Cs", "2a", 0, 0, 0], ["Cs", "4g", 0, 0.3295, 0], ["K", "4h", 0, 0.1662, 0.5], ["Ir", "2d", 0, 0.5, 0.5], ["O", "4i", 0.3188, 0, 0.6804], ["O", "8j", 0.1803, 0.3798, 0.6715]], "relaxed_in": "r²SCAN", "starting_structure": "a calculated one from the Alexandria database"}, "values": {"filled_shells": {"Cs 5p": {"electrons_per_atom": 5.9, "centre_eV": -8.77, "lower_mark_eV": -9.8, "upper_mark_eV": -7.7}, "K 3p": {"electrons_per_atom": 5.9, "centre_eV": -13.21, "lower_mark_eV": -13.4, "upper_mark_eV": -13.0}, "Ir 5d": {"electrons_per_atom": 5.9, "centre_eV": -5.47, "lower_mark_eV": -6.2, "upper_mark_eV": -1.9}, "O 2p": {"electrons_per_atom": 5.0, "centre_eV": -2.41, "lower_mark_eV": -5.6, "upper_mark_eV": -0.9}}, "states_at_the_fermi_level_per_eV_per_atom": 0.5, "mean_states_per_eV_per_atom_in_ranges_from_the_fermi_level": {"−1.5 to 0 eV": 0.63, "−0.3 to 0 eV": 0.54, "0 to 0.3 eV": 0.28, "0 to 1.5 eV": 0.22}, "shares_at_the_fermi_level_percent": {"O 2p": 61, "Ir 5d": 33, "the rest": 6}, "states_at_the_fermi_level_per_eV_per_atom_of_its_element": {"Ir 5d": 1.99, "O 2p": 0.61}}, "ground_state": {"method": "r²SCAN", "program": "our DFT code", "energy_above_hull_meV_per_atom": 18, "magnetic_order": "ferromagnetic", "kind_of_order_is_decided_in_this_method": false}, "notes_on_the_results": {"notes": ["Within 1.5 eV of the Fermi level the density of states, per eV and atom and averaged over about 0.1 eV, is highest (1.74) at −1.25 eV. It stays above half of that from −1.98 to −1.12 eV, which reaches beyond those 1.5 eV. Within 1.5 eV of the Fermi level it is lowest (0.000) at the upper end of that range.", "The remaining notes are on the crystal's structure and ground state.", "The magnetic order is undecided, since the lowest states are too close to rank with confidence.", "Spin–orbit coupling takes the ground state's density of states at the Fermi level from 0.50 to 0.38 per eV per atom."]}, "run_times": {"this_property": ["Our DFT code, r²SCAN single point with density of states (12 atoms, 294 k-points, 1,584-point k-mesh for the density of states, spin-polarised): 3.2 min on 16 vCPUs (Intel Xeon)."]}}